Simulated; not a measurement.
{"formula": "Y4Rh2Pt", "space_group": "R-3m", "property": "orbital make-up of the electronic states", "method": {"name": "r²SCAN, with Löwdin's projections of the states", "program": "our DFT code", "known_error": "In our tests on 61 crystals, our DFT code and VASP agreed within 0.05 eV on a centre and 1 point on a share nine times in ten, but another choice of orbitals often changes a share by 10 to 60% of itself, and typically moves a centre by 0.1 eV, or by 0.3 for an early metal's d and 0.7 for a metal's p."}, "notes": ["Our DFT code projects the states on free atoms' orbitals, made orthogonal by Löwdin's method, and our own script averages over energy, so counts and shares are approximate.", "A shell's centre is the mean energy of the middle 80% of its filled states, over all its element's atoms, and its marks are the means around their 10% and 90% points. Its count includes its share of the bonds, so a formally empty shell has one too.", "Energies are from the Fermi level, and states are counted down to −12 eV, or −17 for Y 4d. A shell may have gaps between its marks, so its centre is a mean and needn't be a level. Weight in a distant band can pull a mark far out, and the centre too.", "Densities of states are of both spins, and are converged to about 5%, except beside narrow peaks and in dips. Those at the Fermi level are averaged over about 0.1 eV, so beside a steep edge they take in its tail.", "The rest of the states lies in shells that aren't named, such as most elements' outer s, or in no orbital, as between the atoms. Most metals' empty p shells aren't projected on, so their neighbours' counts and shares take in part of that weight.", "The d shell of Y is wide enough to take in part of the neighbours' states, so its weight in the filled states and at the Fermi level can be too high.", "These states are calculated without spin–orbit coupling, which would split Pt 5d."], "values": {"filled_shells": {"Y 4d": {"electrons_per_atom": 2.0, "centre_eV": -2.26, "lower_mark_eV": -4.3, "upper_mark_eV": -0.4}, "Rh 4d": {"electrons_per_atom": 8.4, "centre_eV": -2.44, "lower_mark_eV": -3.3, "upper_mark_eV": -1.8}, "Pt 5d": {"electrons_per_atom": 9.0, "centre_eV": -3.74, "lower_mark_eV": -4.3, "upper_mark_eV": -2.1}}, "states_at_the_fermi_level_per_eV_per_atom": 0.45, "mean_states_per_eV_per_atom_in_ranges_from_the_fermi_level": {"−1.5 to 0 eV": 0.45, "−0.3 to 0 eV": 0.49, "0 to 0.3 eV": 0.42, "0 to 1.5 eV": 0.76}, "shares_at_the_fermi_level_percent": {"Y 4d": 56, "Rh 4d": 12, "Pt 5d": 2, "the rest": 30}, "states_at_the_fermi_level_per_eV_per_atom_of_its_element": {"Y 4d": 0.44, "Rh 4d": 0.18, "Pt 5d": 0.068}}, "structure": {"cell": {"a": 4.819, "c": 23.831}, "sites": [["Y", "6c", 0, 0, 0.1259], ["Y", "6c", 0, 0, 0.3769], ["Rh", "6c", 0, 0, 0.2507], ["Pt", "3a", 0, 0, 0]], "relaxed_in": "r²SCAN", "starting_structure": "a calculated one from the Alexandria database"}, "ground_state": {"method": "r²SCAN", "program": "our DFT code", "energy_above_hull_meV_per_atom": 39, "magnetic_order": "none"}, "notes_on_the_results": {"notes": ["Within 1.5 eV of the Fermi level the density of states, per eV and atom and averaged over about 0.1 eV, is highest (1.18) at +1.30 eV. Within 1.5 eV of the Fermi level it is lowest (0.37) at −1.20 eV."]}, "run_times": {"this_property": ["Our DFT code, r²SCAN single point with density of states (7 atoms, 9×9×9 k-mesh, 16×16×16 k-mesh for the density of states): 22 s on 16 vCPUs (AMD EPYC)."]}}